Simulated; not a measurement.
{"formula": "CaFe2O(BO3)2", "space_group": "R32", "property": "band gap", "method": {"name": "HSE06, without phonons or spin–orbit coupling", "program": "dft", "known_error": "In our tests on 44 magnetic insulators of 3d metals, HSE06 missed the measured gap, mostly an edge of absorption, by 0.7 eV on average, and was usually too wide."}, "notes": ["Whether the gap is direct is judged in the zone of the magnetic cell, which is twice as large as the crystal's primitive cell and folds its bands.", "Excitations within a partly filled d shell can absorb light far below this gap.", "The remaining notes are on the crystal's structure and ground state.", "r²SCAN+U can choose the wrong magnetic order, or give one to a crystal that really has none."], "values": {"band_gap_eV": 4.49, "gap_type": "indirect, but nearly direct", "least_direct_gap_eV": 4.5, "sizes_of_the_largest_moments_within_atomic_spheres_μB": {"Fe": 3.72}}, "structure": {"cell": {"a": 4.927, "c": 24.367}, "sites": [["Ca", "3a", 0, 0, 0], ["Fe", "6c", 0, 0, 0.4271], ["B", "6c", 0, 0, 0.2702], ["O", "3b", 0, 0, 0.5], ["O", "18f", 0.0145, 0.7289, 0.2716]], "relaxed_in": "r²SCAN+U (U = 2.5 eV on Fe)", "starting_structure": "a calculated one from the Alexandria database"}, "ground_state": {"method": "r²SCAN+U", "program": "dft", "energy_above_hull_meV_per_atom": 73, "band_gap_eV": 3.34, "magnetic_order": "antiferromagnetic"}, "run_times": {"this_property": ["HSE06 single point with band energies (24 atoms, 16 k-points, bands at 5 k-points, spin-polarised): 1.9 min on 16 vCPUs (AMD EPYC)."]}}